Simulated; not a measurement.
{"material": "amorphous Ti₆₈Zr₃₂ oxide", "nominal_atomic_percent": {"O": 66.67, "Ti": 22.67, "Zr": 10.67}, "how_its_cells_were_made": "The learned potential PET-MAD-S 1.6 cooled 6 melts of about 102 atoms (starting temperature 3400 to 4100 K) at 74 to 90 K/ps, with its pressure corrected to DFT's, to 45% of their starting temperature, and then to 300 K in a few ps. VASP, in r²SCAN+rVV10 without spin, then relaxed each glass's atoms and volume at 0 K. Springs kept the hot anions from pairing. So fast a quench leaves more disorder than a real glass has, and the composition may really crystallise or unmix.", "cell": "Number 3 of 6. One cell's values scatter about the glass's.", "atoms_in_the_cell": {"O": 68, "Ti": 23, "Zr": 11}, "structure": {"method": "A learned potential's quench, last relaxed in r²SCAN+rVV10 by our DFT code.", "cubic_cell_side_angstrom": 10.613, "positions_angstrom": {"O": [[7.04, 1.5, 3.25], [6.01, 1.85, 8.72], [9.22, 5.92, 4.32], [6.96, 6.41, 10.41], [1.71, 9.25, 2.88], [2.02, 7.43, 8.75], [6.87, 6.89, 3.93], [2.14, 9.78, 5.76], [1.07, 9.88, 8.29], [3.18, 1.48, 7.16], [1.2, 5.44, 3.73], [0.14, 0.65, 6.62], [4.21, 9.7, 7.97], [8.38, 5.41, 1.75], [0.5, 7.91, 5.03], [7.8, 10.56, 7.7], [7.38, 4.16, 4.25], [6.41, 3.4, 1.49], [9.71, 7.37, 10.08], [1.06, 0.97, 4.01], [0.98, 0.85, 1.08], [1.38, 8.6, 0.41], [0.19, 5.11, 1.05], [4.67, 5.16, 1.93], [9.83, 2.74, 2.16], [3.26, 0.92, 2.34], [5.81, 2.11, 5.98], [6.26, 5.23, 6.78], [2.78, 6.79, 2.43], [9.19, 9.38, 5.88], [4.37, 7.93, 10.31], [3.89, 8.9, 4.15], [10.26, 7.88, 2.58], [7.73, 9.32, 3.57], [3.01, 5.56, 10.5], [0.8, 2.98, 7.12], [4.05, 0.62, 4.87], [4.64, 3.06, 3.7], [4.28, 3.8, 7.0], [0.42, 5.14, 9.2], [5.61, 7.49, 1.76], [8.55, 3.36, 10.31], [10.49, 7.86, 7.64], [1.68, 2.77, 9.89], [3.77, 7.66, 6.55], [7.92, 3.19, 6.8], [6.0, 9.2, 5.77], [2.18, 5.47, 6.72], [4.62, 6.25, 8.32], [2.4, 3.49, 1.6], [7.64, 1.14, 0.57], [5.72, 10.26, 2.31], [10.33, 3.38, 4.53], [4.26, 5.65, 4.71], [7.71, 8.96, 0.92], [2.51, 3.37, 4.93], [6.68, 8.06, 8.51], [9.49, 0.23, 2.37], [8.32, 5.57, 8.32], [5.74, 10.04, 10.12], [10.29, 5.31, 6.55], [2.87, 0.58, 9.76], [10.03, 1.56, 8.99], [9.97, 9.97, 10.52], [6.19, 4.22, 9.23], [8.76, 1.43, 5.07], [8.02, 7.28, 6.23], [4.63, 1.85, 0.33]], "Ti": [[6.01, 3.37, 7.53], [6.78, 2.83, 10.45], [0.79, 6.22, 7.78], [2.6, 1.71, 0.66], [2.61, 10.56, 3.83], [6.58, 6.1, 8.61], [1.62, 4.48, 0.03], [3.92, 6.66, 1.08], [0.41, 9.37, 6.51], [10.07, 1.62, 3.7], [1.2, 7.47, 3.42], [0.95, 4.07, 5.81], [7.18, 2.42, 4.79], [0.38, 9.64, 1.48], [7.39, 8.95, 6.96], [3.88, 2.31, 5.7], [6.34, 8.29, 10.59], [3.97, 9.43, 6.06], [3.73, 7.87, 8.55], [4.73, 0.54, 9.28], [7.61, 10.41, 2.03], [4.09, 5.68, 6.49], [0.3, 8.64, 9.53]], "Zr": [[10.01, 4.7, 2.9], [1.47, 1.32, 8.24], [9.11, 5.56, 10.32], [8.97, 7.94, 4.42], [9.02, 1.4, 7.23], [5.77, 8.58, 3.58], [9.62, 1.56, 0.37], [5.2, 1.74, 2.32], [3.17, 4.61, 3.29], [6.6, 5.38, 2.63], [8.28, 5.27, 6.08]]}}, "density": {"method": "The volume that VASP's r²SCAN+rVV10 gave after the learned potential's quench.", "known_error": "It was 4% from the measured density (root mean square) in 45 oxide glasses and dense films.", "g_per_cm3": 4.43}, "thermal_conductivity": {"method": "Calculated by the harmonic theory of Allen and Feldman, in r²SCAN+rVV10 without spin, by our plane-wave PAW DFT code. That relaxed the cell's atoms again at its volume, to 0.003 eV/Å, and found its force constants by perturbation theory, at 500 eV and Γ. They were interpolated to 4×4×4 wavevectors, with the long-ranged forces of the Born charges. A mode's diffusivity sums its couplings to the others by the heat flux, and we gave that sum's delta function a Gaussian's standard deviation of 1.2 meV, which is four spacings of the lower half of the modes. The modes have Bose–Einstein statistics, and the structure is frozen at every temperature. Anharmonicity, the long free paths of sound waves, any electrons' heat and a film's interfaces are left out.", "known_error": "It usually reads low, and it failed its check on films. For about 55 bulk oxide glasses at room temperature, it gave a median 0.8 of the measured value, and 0.65 to 1.1 for eight in ten. About a quarter of those were measured as diffusivities, which we multiplied by our own heat capacities. For 19 oxide and nitride films the median was 0.8 too, but that range was 0.5 to 1.6, and it predicted the changes between one laboratory's films no better than assuming none. In–Zn and In–Ga–Zn oxides read 0.45 to 0.75, and no oxide of Hf or Zr could be checked. Other temperatures are nearly unchecked, and the cold values can be much lower still, as Si₃N₄'s was at 100 K.", "at_300_k_w_per_m_k": 1.11, "along_x_y_and_z_at_300_k_w_per_m_k": [1.04, 1.14, 1.14], "by_temperature_w_per_m_k": {"100 K": 0.496, "150 K": 0.729, "200 K": 0.9, "250 K": 1.02, "300 K": 1.11, "400 K": 1.21, "500 K": 1.27, "600 K": 1.31}}, "dielectric_response": {"method": "Perturbation theory in r²SCAN+rVV10 by our DFT code, on a shifted 2×2×2 mesh, with the ions' part from the harmonic modes at Γ. One soft mode can dominate that part in a cell.", "known_error": "These weren't themselves checked against measurements. In 356 oxide cells both constants were a median 2% above those of a method in VASP, whose static constant erred by about 25% against measured oxides. That one was 1.6 to 1.8 times too high for five of nine films with much La or Zr, and only 0.4 to 0.6 of the four highest measured constants, those of Nb₂O₅, SrTa₂O₆, LaLuO₃ and a bismuth borate.", "electronic_dielectric_constant": 5.27, "static_dielectric_constant": 28.1, "mean_born_charges_e": {"O": -2.65, "Ti": 5.2, "Zr": 5.5}}, "run_times": ["r²SCAN+rVV10 relaxation, perturbation theory with a field and Allen–Feldman sums in our DFT code (102 atoms): 554 s on 16 vCPUs (AMD EPYC)."]}